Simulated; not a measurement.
{"formula": "CuFeO2", "space_group": "R-3m", "property": "relaxed structure and ground state", "method": {"name": "PBE", "program": "dft", "in_general": "The crystal is relaxed with density functional theory in a plane-wave PAW code, using PBE, a GGA functional, with spin. DFT starts from a learned potential's guess (PET-MAD or PET-OMat) where that lies near the starting structure, and from the starting structure too where the guess goes far. A few collinear magnetic orders are tried wherever a moment survives, and the relaxation keeps the starting symmetry unless such an order lowers it. All this is at 0 K, for perfectly ordered crystals, without zero-point energy, spin–orbit coupling, a Hubbard U or long-range dispersion forces."}, "caution": "Some of these results are doubtful; see the notes after them.", "structure": {"cell": {"a": 3.06, "c": 17.177}, "sites": [["Cu", "3a", 0, 0, 0], ["Fe", "3b", 0, 0, 0.5], ["O", "6c", 0, 0, 0.1068]], "relaxed_in": "PBE", "starting_structure": "a measured one from the Crystallography Open Database", "before_relaxation": {"space_group": "R-3m", "cell": {"a": 3.035, "c": 17.166}, "sites": [["Cu", "3a", 0, 0, 0], ["Fe", "3b", 0, 0, 0.5], ["O", "6c", 0, 0, 0.104]]}}, "values": {"volume_Å3_per_atom": 11.61, "density_g_per_cm3": 5.42, "formation_energy_eV_per_atom": -0.903, "band_gap_eV": 0.22, "least_direct_gap_eV": 0.3, "magnetic_order": "antiferromagnetic", "net_spin_moment_μB_per_formula_unit": 0.0, "largest_atomic_spin_moment_μB": 3.59}, "measured": ["Measured at an unlisted temperature: a = 3.035 Å and c = 17.166 Å (Solid State Sciences 5, 1239, 2003; COD 1533117). The relaxed volume is 1.7% larger. In the measured cell, the relaxed fractional coordinates put every atom within 0.05 Å of its measured place."], "notes_on_the_results": {"notes": ["Relaxed CuFeO₂: space group R-3m, 4 atoms in the primitive cell, 11.61 Å³ per atom, 5.42 g/cm³", "Neighbours: Cu has 2 O at 1.83 Å (180° apart). Fe has 6 O at 2.04 Å [FeO₆ octahedron, angles 83 to 97°]. O has 1 Cu at 1.83 Å and 3 Fe at 2.04 Å. The shortest Cu–Cu distance is 3.06 Å, Fe–Fe 3.06 Å and Cu–Fe 3.36 Å.", "Formation energy: −0.903 eV per atom, from fcc Cu (space group Fm-3m), ferromagnetic bcc Fe (space group Im-3m) and O₂ molecules.", "Magnetism: antiferromagnetic, with no net moment. Spins are opposed in 2/3 of the Fe–Fe pairs at 3.06 Å. The moments within atomic spheres, whose radii are about 0.4 of each atom's shortest bond and so grow with it, are Fe ±3.59, O ±0.08 μB.", "This is the lowest state found from 15 collinear starts. On the structure relaxed from parallel spins, rougher runs with fewer k-points give the states these energies in meV per Fe, by the share of Fe–Fe pairs that are opposed: this order (2/3 at 3.05 Å, 1/3 at 5.28 Å and 2/3 at 6.03 Å), −109; 2/3 at 3.05 Å, 1/3 at 5.28 Å and 1/3 at 6.03 Å, −105; 2/3 at 3.05 Å, 2/3 at 5.28 Å and 2/3 at 6.03 Å, −102; 2/3 at 3.05 Å, 2/3 at 5.28 Å and 1/3 at 6.03 Å, −95; parallel, 0. With each relaxed and with the full k-points, this state lies 119 meV per Fe below parallel spins. The list leaves out further states, from −67 up.", "By our own fit to the orders' energies, the Fe–Fe pairs at 3.05 Å favour opposed spins, yet this order has 1/3 of them parallel. So a non-collinear order, which this search leaves out, is likely to be lower.", "This order strains the crystal by up to 0.8% and shifts atoms by up to 0.01 Å, which is averaged out in the structure above.", "Band gap (PBE): 0.22 eV, indirect. The least direct gap is 0.30 eV. That is in the zone of the magnetic cell, which is 4 times as large as the crystal's primitive cell and folds its bands."]}, "run_times": {"this_calculation": ["PBE single point, 19 runs: from 4 s (4 atoms, 400 k-points, spin-polarised, light settings) to 27 s (16 atoms, 100 k-points, spin-polarised, light settings) on 4 vCPUs, summing to 3.4 min.", "PBE single point, 4 runs (spin-polarised): from 9 s (16 atoms, 216 k-points) to 20 s (8 atoms, 896 k-points) on 16 vCPUs, summing to 62 s.", "PBE relaxation, 3 runs (4 atoms): from 14 s (864 k-points, 7 steps) to 16 s (1,323 k-points, 4 steps) on 4 vCPUs (Intel Xeon), summing to 46 s.", "PBE relaxation, 5 runs (spin-polarised): from 8 s (8 atoms, 384 k-points, 5 steps) to 23 s (16 atoms, 120 k-points, 5 steps) on 16 vCPUs, summing to 84 s.", "PBE single point with band energies, 3 runs (16 atoms, 216 k-points, spin-polarised): from 12 s (bands at 52 k-points) to 36 s (bands at 200 k-points) on 16 vCPUs, summing to 74 s.", "Together these used 75 vCPU-minutes."]}}